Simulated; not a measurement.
{"formula": "Ag3Au4Ge", "space_group": "I4/mmm", "property": "plasma frequency and Fermi velocity", "method": {"name": "r²SCAN", "program": "The DFT code and BoltzTraP2 26.3.1", "known_error": "In our tests on 28 metals, its plasma frequencies missed the measured ones by 13% in the median and were mostly too high, most of all in the magnets Fe and FeSn, at 1.7 and 2.6 times the measured."}, "notes": ["BoltzTraP2 interpolated the bands from 2397 irreducible k-points. The sums over the Fermi surface are at 300 K, without spin–orbit coupling. The plasma frequency is Drude's, unscreened. All electrons are taken to have one mean free path λ, which isn't calculated. Correlations that make electrons heavier are left out."], "structure": {"cell": {"a": 4.197, "c": 15.866}, "sites": [["Ag", "2a", 0, 0, 0], ["Ag", "4e", 0, 0, 0.2487], ["Au", "8g", 0, 0.5, 0.124], ["Ge", "2b", 0, 0, 0.5]], "relaxed_in": "r²SCAN", "starting_structure": "a calculated one from the Alexandria database"}, "values": {"plasma_frequency_eV": 6.14, "rms_fermi_velocity_1e5_m_per_s": 9.46, "resistivity_times_mean_free_path_1e-16_ohm_m2": 13.0, "lowest_plasma_frequency_eV": 5.34, "highest_plasma_frequency_eV": 6.5, "resistivity_times_mean_free_path_along_best_axis_1e-16_ohm_m2": 11.7, "resistivity_times_mean_free_path_along_worst_axis_1e-16_ohm_m2": 16.8}, "ground_state": {"method": "r²SCAN", "program": "dft", "energy_above_hull_meV_per_atom": 84, "magnetic_order": "none"}, "notes_on_the_results": {"notes": ["The plasma frequency is 6.50 eV in the ab plane and 5.34 along c, with a root mean square of 6.14. On their own k-mesh, these sums have 0.28 states per eV and atom at the Fermi level.", "The resistivity times λ is 11.7 × 10⁻¹⁶ Ω m² in the ab plane and 16.8 along c, with a harmonic mean of 13.0."]}, "run_times": {"this_property": ["r²SCAN single point with band energies, 2 runs (8 atoms, 400 k-points): 23 s (bands at 60 k-points) and 37 s (bands at 161 k-points) on 4 vCPUs (Intel Xeon).", "r²SCAN single point with band energies, 9 runs (8 atoms, 400 k-points): from 10 s to 32 s (both of those: bands at 320 k-points) on 16 vCPUs, summing to 3.1 min.", "BoltzTraP2, band interpolation and Boltzmann transport, 5 runs (8 atoms, 5 bands): from 12 s (161 irreducible k-points) to 44 s (2,397 irreducible k-points) on 4 vCPUs (Intel Xeon), summing to 1.8 min.", "Together these used 61 vCPU-minutes."]}}